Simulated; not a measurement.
{"formula": "Ca10Bi3Sb3", "space_group": "P-62m", "property": "plasma frequency and Fermi velocity", "method": {"name": "r²SCAN+rVV10", "program": "The DFT code and BoltzTraP2 26.3.1", "known_error": "In our tests on 28 metals, its plasma frequencies missed the measured ones by 13% in the median and were mostly too high, most of all in the magnets Fe and FeSn, at 1.7 and 2.6 times the measured."}, "notes": ["BoltzTraP2 interpolated the bands from 98 irreducible k-points. The sums over the Fermi surface are at 300 K, without spin–orbit coupling. The plasma frequency is Drude's, unscreened. All electrons are taken to have one mean free path λ, which isn't calculated. Correlations that make electrons heavier are left out.", "These are the figures of the magnetic order that is given, and can change much with that order."], "caution": "Some of these results are doubtful; see the notes after them.", "values": {"plasma_frequency_eV": 0.68, "rms_fermi_velocity_1e5_m_per_s": 2.24, "resistivity_times_mean_free_path_1e-16_ohm_m2": 265, "lowest_plasma_frequency_eV": 0.43, "highest_plasma_frequency_eV": 1.01, "resistivity_times_mean_free_path_along_best_axis_1e-16_ohm_m2": 129, "resistivity_times_mean_free_path_along_worst_axis_1e-16_ohm_m2": 566, "spin_polarisation_of_current_percent": 4}, "structure": {"cell": {"a": 9.084, "c": 6.997}, "sites": [["Ca", "3f", 0.2505, 0, 0], ["Ca", "3g", 0.7488, 0, 0.5], ["Ca", "4h", "1/3", "2/3", 0.2528], ["Bi", "3f", 0.6104, 0, 0], ["Sb", "3g", 0.3887, 0, 0.5]], "relaxed_in": "r²SCAN+rVV10", "starting_structure": "a calculated one from the Alexandria database"}, "ground_state": {"method": "r²SCAN+rVV10", "program": "dft", "energy_above_hull_meV_per_atom": 12, "magnetic_order": "ferromagnetic", "kind_of_order_is_decided_in_this_method": false}, "notes_on_the_results": {"notes": ["The plasma frequency is 0.43 eV in the ab plane and 1.01 along c, with a root mean square of 0.68.", "The resistivity times λ is 566 × 10⁻¹⁶ Ω m² in the ab plane and 129 along c, with a harmonic mean of 265.", "The mean plasma frequency is 0.49 eV for the majority spin and 0.47 eV for the minority spin, which add in squares. In these sums the two spins have 0.04 and 0.07 states per eV and atom, with root-mean-square velocities of 2.68 and 1.95 × 10⁵ m/s. With one relaxation time, the current's spin polarisation is 4%, in favour of the majority spin.", "In this method it has few carriers, whose number rests on a slight overlap of the bands, so these figures are only rough.", "The remaining notes are on the crystal's structure and ground state.", "The magnetic order is undecided, since a rougher run with opposed spins, which are slight within the atomic spheres, ended near or below parallel spins and wasn't followed up. DFT often gives a metal weak moments that the real one lacks, so this one's may not be real.", "The ground state's bands, in r²SCAN+rVV10, touch or overlap only slightly, and that functional can close a real gap."]}, "run_times": {"this_property": ["r²SCAN+rVV10 single point with band energies, 5 runs (16 atoms, 252 k-points, spin-polarised): from 35 s (bands at 20 k-points) to 2.6 min (bands at 320 k-points) on 16 vCPUs (AMD EPYC), summing to 7.8 min.", "BoltzTraP2, band interpolation and Boltzmann transport, 3 runs (16 atoms): from 4 s (9 bands, 20 irreducible k-points) to 5 s (9 bands, 98 irreducible k-points) on 4 vCPUs (AMD EPYC), summing to 14 s.", "Together these used 2.1 vCPU-hours."]}}